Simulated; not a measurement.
{"formula": "TiNiIrPt", "space_group": "Pmmm", "property": "magnetic ground state among collinear orders", "method": {"name": "r²SCAN", "program": "dft", "known_error": "On metals of V to Ni other than oxides and halides in our tests, it told rightly whether a magnet has a net moment or is an antiferromagnet in 82 of 96, made strong magnets' net moments 14% too large on average, and gave moments to 13 of 22 that have no magnetic order. Its competing phases and elements may have used any of our builds. Put on one zero, their energies agreed within 0.13 meV per atom in nine of ten, but about one magnetic run in fifty ended in another state."}, "notes": ["The moments are spins alone, and a site's is that within a sphere whose radius is about 0.4 of its atom's shortest bond.", "The values with spin–orbit coupling rest on a further run, with no atom moved and the spins started along c. All the others leave it out.", "Moments that are too large can reverse the polarisation's sign, as they do in iron.", "In our tests r²SCAN made most magnetic metals' net moments too large, a few by over half. A weak moment can be several times too large, and even a large one may not be real."], "caution": "Some of these results are doubtful; see the notes after them.", "values": {"magnetic_order": "ferromagnetic", "kind_of_order_is_decided_in_this_method": true, "net_moment_μB_per_formula_unit": 0.71, "magnetisation_T": 0.15, "site_moments_μB": {"Ti": -0.11, "Ni": 0.59, "Ir": 0.2, "Pt": 0.13}, "spin_polarisation_at_fermi_level_percent": -45, "with_spin_orbit": {"sizes_of_spin_moments_μB": {"Ni": 0.57, "Ir": 0.2}, "net_spin_moment_μB_per_formula_unit": 0.69}, "without_it_on_the_same_k_points": {"sizes_of_spin_moments_μB": {"Ni": 0.59, "Ir": 0.2}, "net_spin_moment_μB_per_formula_unit": 0.7}, "list_of_orders": [{"order": "parallel spins", "energy_meV_per_magnetic_atom": 0}, {"order": "spins opposed in half of the Ni–Ni pairs at 3.66 Å, none at 3.80 Å and none at 3.93 Å", "energy_meV_per_magnetic_atom": 19.9}, {"order": "spins opposed in all of the Ni–Ni pairs at 3.66 Å, all at 3.80 Å and all at 3.93 Å (0.5 μB on Ni)", "energy_meV_per_magnetic_atom": 34}, {"order": "spins opposed in none of the Ni–Ni pairs at 3.66 Å, none at 3.80 Å and all at 3.93 Å (0.2 μB on Ni)", "energy_meV_per_magnetic_atom": 37}]}, "structure": {"cell": {"a": 3.657, "b": 3.805, "c": 3.929}, "sites": [["Ti", "1a", 0, 0, 0], ["Ni", "1g", 0, 0.5, 0.5], ["Ir", "1f", 0.5, 0.5, 0], ["Pt", "1d", 0.5, 0, 0.5]], "relaxed_in": "r²SCAN", "starting_structure": "a calculated one from the Alexandria database"}, "ground_state": {"method": "r²SCAN", "program": "dft", "energy_above_hull_meV_per_atom": 2}, "notes_on_the_results": {"notes": ["By their coarse meshes of k-points, the list's energies can be several meV off.", "The polarisation is averaged over about 0.1 eV, and is negative since it favours the minority spin.", "This is the lowest state found from ten collinear starts. The list's distances and energies, per Ni, are from rougher runs with fewer k-points, on the structure relaxed from parallel spins. With the two compared states relaxed and with the full k-points, the best other state of short period (spins opposed in all of the pairs at 3.66 Å, all at 3.80 Å and all at 3.93 Å) lies 31 meV per Ni higher. An order that turns over less often, as with two layers up and two down, or unevenly, as with one spin in four, lies closer to parallel spins, at +21 meV per Ni with the full k-points, but isn't counted as the best other state. The list leaves out further states, from +40 up."]}}